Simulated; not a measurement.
{"kind": "the pinning of a ferroelectric domain wall by a point defect", "material": "AlN", "phase": "wurtzite (P6₃mc), whose non-polar parent has flat hexagonal layers. That phase is assumed, and needn't be the stable one, nor switch in practice", "condition": "on its own relaxed lattice", "wall": "180° wall on (11-20), the armchair inversion boundary", "defect": "Sc in place of Al paired with a vacancy of N, with a charge of +1", "site": "at (0.333, 0.667, 0) and (0.333, 0.667, −0.5) of the non-polar parent's cell", "method": "Plane-wave PAW DFT at 0 K, with no applied field and no zero-point energy, in our DFT code, whose builds are named with the runs below. The main method is r²SCAN+rVV10, on whose forces the structures were relaxed. The periodic cell has 240 sites and two walls, and is 23 Å long. Its vectors are held at the clean cell's, midway through a step. The defect repeats every 9.9 Å along the wall, one to 107 Å², and every energy is for that area. A uniform background balances its charge, with no correction. Its images make a charged sheet, whose field can attract a wall that is more polarisable than a domain. One wall was put at 6 places, 1.6 Å apart. At each, the defect began on its own site, wherever the switching had carried that, and its diffusion wasn't searched. Deep in a domain the defect lies 7.0 Å or more from either wall. Each time DFT relaxed it, the learned potential PET-MAD then relaxed 11 shaken copies, and DFT tried the lowest other forms that it found, and those from the wall's other places, if any. A wall's stated distance leaves out any slide or lean of under a fifth of a step. At its lowest place, the host's moves and any empty site count from a clean cell whose wall lies only about there, which can shift them by 0.1 Å or more. A climbing elastic band joins each place to the next. It began on the clean wall's path, and on another too where PET-MAD found a lower one from other orders of the moving rows. The wall was held flat, so that all the rows of atoms in one plane reverse together, and PET-MAD proposed the band's steps. A wall that moves row by row meets lower barriers. The values in r²SCAN, PBEsol, LDA and HSE06 are single points on the main method's structures, stretched to each one's own lattice, which tend to agree better than separate relaxations would. Our DFT code's energies are on a shifted 2×2×1 k-mesh, at a cutoff of 540 eV (510 in HSE06). Its search for lower electronic states was on for each of those points. They began as closed shells, and all of the main method's were also tested with spin.", "numerical_checks": "For 55 cases in AlN, GaN and ZnO, a cell of 1.5 or 2 times the area, with longer columns, changed 54 bindings by 0.012 eV on average (7% of their mean size, and 0.15 eV at most, though some under 0.04 eV rose by half or more), and one by 0.22 eV, or 46% (GaN's N vacancy with a charge of +3, which took another form in the wider cell). But the barrier through the defect, less the clean wall's, fell in 46 of the 47 that have one, on average by about 100% of its mean size, and in nine enough to change its sign. For three defects in PbTiO₃, at 2.25 times the area, those two changes were 27% and 87%. For six at HfO₂'s Pbca wall, at twice the area, they were 7% and 104%, and for a charged vacancy the second changed sign. At another of HfO₂'s (010) walls three bindings fell by 8 to 38%, most for a charged vacancy that had held the wall partway through a step. So barriers, and such bindings, hold only for the cell that is named. Other walls of fluorites, and the niobates, hadn't been compared so. In 16 cases VASP's bindings on the same structures differed by 4% on average. Three times as many shaken copies changed none of 15 defects in AlN, HfO₂ and PbTiO₃ by over 1 meV, but shakes can miss a lower form altogether. Only fluorites can have had such starts, and the method says if they did. ", "series": ["The 180° wall on (11-20), the armchair inversion boundary, in AlN, on its own relaxed lattice, with a defect at (0.333, 0.667, 0) and (0.333, 0.667, −0.5) of the non-polar parent's cell, in a supercell of 240 sites, changing the defect"], "lab_check": "No measured barrier or binding energy was found, nor any directly measured wall energy, so those are unchecked. The main method met five of six marks on walls' structure and gap, which were set beforehand. At GaN's (10-10) wall one domain's Ga layers lie 7.5 pm along c from the other's N layers, against a measured 8 ± 1 (7% less), and the wall expands by 4.7 pm, against 0 ± 4, which is the miss (1.7% of the planes' spacing; Labat et al., doi:10.1021/acsnano.5b03857). That plane is lower than (11-20), as is seen. The gap there is unchanged within 0.4%, where luminescence suggests a fall of 0.55% (arXiv:1607.04036). That met its mark only barely, so small changes of a gap shouldn't be trusted. In GaN with 31% Sc, the steps between facing columns are 2% larger for the metals, and 15% smaller for N, than those imaged in a film that its authors modelled at that share (arXiv:2312.08645).", "frame": "The wall lies in the xy plane, with the domain A above it and B below, and a step moves it upwards, so that B grows. From the non-polar parent, A's cations are shifted against its anions towards +x, and B's towards −x, and at a 90° wall both towards +z as well. A row is a line of atoms along x.", "meanings": "The binding energy is how far the lowest of the wall's places lies below the defect deep in the domain that it prefers. It's about zero or negative for a defect that repels the wall. The highest climb is the largest rise from any place to a later one as the wall passes, where steps beyond those calculated are taken to have the clean barrier.", "binding_energy_eV": {"r²SCAN+rVV10": 0.169, "r²SCAN": 0.157, "PBEsol": 0.199, "LDA": 0.209, "HSE06": 0.187}, "energy_deep_in_B_less_that_deep_in_A_eV": {"r²SCAN+rVV10": -0.223, "r²SCAN": -0.214, "PBEsol": -0.181, "LDA": -0.193, "HSE06": -0.201}, "clean_wall's_barrier_eV": {"r²SCAN+rVV10": 2.042, "r²SCAN": 2.048, "PBEsol": 1.873, "LDA": 1.946, "HSE06": 2.017}, "barrier_of_the_step_through_the_defect_upwards_and_downwards_eV": {"r²SCAN+rVV10": [1.654, 1.679], "r²SCAN": [1.672, 1.697], "PBEsol": [1.489, 1.502], "LDA": [1.549, 1.557], "HSE06": [1.646, 1.673]}, "highest_climb_to_pass_the_defect_upwards_and_downwards_eV": {"r²SCAN+rVV10": [2.217, 2.471], "r²SCAN": [2.211, 2.457], "PBEsol": [2.083, 2.287], "LDA": [2.166, 2.385], "HSE06": [2.209, 2.442]}, "agreement": "The methods agree on the sign of the defect's binding energy to the wall, and span 25% of the largest value. The methods agree on the sign of the barrier of the step through the defect, as the mean of its two directions, less the clean wall's, and span 9% of the largest value. The methods agree on the sign of the highest climb to pass the defect, in the harder direction, less the clean wall's barrier, and span 7% of the largest value.", "as_the_wall_passes": {"states": ["defect deep in A", "wall 3.9 Å below the pair's middle", "top of band 1", "wall 2.3 Å below the pair's middle", "top of band 2", "wall 0.8 Å below the pair's middle", "top of band 3", "wall 0.8 Å above the pair's middle", "top of band 4", "wall 2.3 Å above the pair's middle", "top of band 5", "wall 3.9 Å above the pair's middle", "defect deep in B"], "energies_eV": {"r²SCAN+rVV10": [0.0, -0.021, 2.08, 0.063, 1.786, -0.366, 1.288, -0.391, 1.769, -0.192, 1.826, -0.243, -0.223], "r²SCAN": [0.0, -0.022, 2.086, 0.066, 1.802, -0.346, 1.326, -0.371, 1.787, -0.182, 1.84, -0.235, -0.214], "PBEsol": [0.0, -0.016, 1.907, 0.048, 1.624, -0.366, 1.122, -0.38, 1.611, -0.16, 1.703, -0.196, -0.181], "LDA": [0.0, -0.016, 1.983, 0.051, 1.673, -0.394, 1.155, -0.402, 1.67, -0.171, 1.764, -0.208, -0.193], "HSE06": [0.0, -0.021, 2.053, 0.064, 1.769, -0.361, 1.285, -0.388, 1.756, -0.17, 1.821, -0.222, -0.201]}}, "in_r²SCAN+rVV10": {"clean_wall_energy_mJ_per_m2": 299, "single_domain": {"lattice_Å": {"a": 3.104, "c": 4.973}, "change_of_polarisation_as_the_wall_passes_by_Berry_phases_µC_per_cm2": 269.7}, "deep_in_A": {"Sc in place of Al": {"distances_to_the_nearest_counter_ions_Å": [2.03, 2.04, 2.04, 2.1, 3.62], "Bader_charge": 1.88}, "a vacancy of N": {"distances_of_the_nearest_counter_ions_from_the_empty_site_Å": [1.96, 1.96, 1.96, 2.13, 3.07]}, "from_the_first_part_to_the_second_Å": [-3.07, 0.0, 0.0], "furthest_move_of_a_host_atom": "Al, by 0.24 Å"}, "deep_in_B": {"Sc in place of Al": {"distances_to_the_nearest_counter_ions_Å": [2.02, 2.02, 2.02, 3.02, 3.62], "Bader_charge": 1.8}, "a vacancy of N": {"distances_of_the_nearest_counter_ions_from_the_empty_site_Å": [1.9, 1.96, 1.97, 1.97, 3.12]}, "from_the_first_part_to_the_second_Å": [-1.9, 0.0, 0.0], "furthest_move_of_a_host_atom": "N, by 0.13 Å"}, "at_the_lowest_of_the_wall's_places": {"Sc in place of Al": {"distances_to_the_nearest_counter_ions_Å": [1.98, 2.01, 2.01, 2.51, 3.57], "Bader_charge": 1.85}, "a vacancy of N": {"distances_of_the_nearest_counter_ions_from_the_empty_site_Å": [1.83, 1.9, 1.95, 2.3, 3.12]}, "from_the_first_part_to_the_second_Å": [-2.3, 0.02, -0.03], "furthest_move_of_a_host_atom": "N, by 0.20 Å"}}, "from_the_last_filled_level_to_the_first_empty_one_on_the_k-mesh_deep_in_A_deep_in_B_and_at_the_lowest_place_eV": {"about": "The charged sheet bends the bands across this cell, which can narrow these by 1 eV or more, and in a squat cell its images can widen them. So they're neither the crystal's gap nor a lone defect's level.", "r²SCAN+rVV10": [3.63, 3.25, 3.56], "HSE06": [4.18, 3.9, 4.2], "with_the_walls_and_no_defect": {"r²SCAN+rVV10": 5.43, "HSE06": 6.19}}, "structure_in_r²SCAN+rVV10": {"about": "The atoms within 3.9 Å of the first-named part of the defect at the lowest of the wall's places, in Å from it.", "atoms": ["Sc 0.000 0.000 0.000", "N 0.211 1.973 -0.031", "N 0.241 -0.977 -1.735", "N -0.341 -0.964 1.734", "N 2.506 0.018 -0.027", "Al 2.133 1.884 -0.035", "Al 2.123 -0.927 -1.657", "Al -2.202 -0.931 1.670", "Al -0.396 -2.715 -1.604", "Al 0.272 -2.714 1.644", "Al -0.398 2.743 -1.593", "Al -0.389 0.010 -3.181", "Al 0.286 0.015 3.204", "Al 0.306 2.774 1.642", "Al 2.745 -0.918 1.639", "Al -2.860 1.762 -0.038", "Al -2.894 -0.893 -1.585", "N 0.179 -3.568 -0.036", "N 0.199 1.804 -3.119", "N -0.297 1.803 3.134", "N 2.184 -2.677 1.609", "N 2.174 0.017 3.146", "N -2.292 -2.662 -1.556", "N -2.292 0.013 -3.108", "N -2.292 2.687 -1.563", "N 2.224 2.725 1.625"]}, "run_times": ["r²SCAN+rVV10 relaxation of the unit cell in our DFT code, with starts or steps proposed by the learned potential PET-MAD, and its Berry phases (4 atoms): 26 s on 8 vCPUs (AMD EPYC).", "r²SCAN+rVV10 relaxations and elastic bands of a clean wall in our DFT code, with starts or steps proposed by the learned potential PET-MAD (60 atoms): 322 s on 8 vCPUs (AMD EPYC).", "r²SCAN+rVV10 single points in our DFT code, with a search for lower electronic states (60 atoms): 61 s on 8 vCPUs (AMD EPYC).", "r²SCAN+rVV10 relaxations and elastic bands of the clean wall in the defect's cell, in our DFT code, with starts or steps proposed by the learned potential PET-MAD (240 atoms): 3,493 s on 16 vCPUs (AMD EPYC).", "r²SCAN+rVV10 relaxations of the defect with the wall at one place, in our DFT code, with starts or steps proposed by the learned potential PET-MAD, 8 runs (239 atoms): 152 to 549 s each on 16 vCPUs (AMD EPYC, Intel Xeon).", "r²SCAN+rVV10 relaxations in our DFT code, where the defect's forms at the wall's places differed, from each other's (239 atoms): 220 s on 16 vCPUs (Intel Xeon).", "r²SCAN+rVV10 elastic bands of one step of the wall, in our DFT code, with starts or steps proposed by the learned potential PET-MAD, 5 runs (239 atoms): 993 to 2,934 s each on 16 vCPUs (AMD EPYC, Intel Xeon).", "r²SCAN+rVV10 single points in our DFT code, with a search for lower electronic states, 2 runs (239 to 240 atoms): 378 to 2,688 s each on 16 vCPUs (AMD EPYC).", "r²SCAN relaxation of the unit cell in our DFT code, with starts or steps proposed by the learned potential PET-MAD, and its Berry phases (4 atoms): 22 s on 8 vCPUs (AMD EPYC).", "r²SCAN single points in our DFT code, with a search for lower electronic states, 2 runs (239 to 240 atoms): 807 to 1,481 s each on 16 vCPUs (AMD EPYC, Intel Xeon).", "PBEsol relaxation of the unit cell in our DFT code, with starts or steps proposed by the learned potential PET-MAD, and its Berry phases (4 atoms): 20 s on 8 vCPUs (AMD EPYC).", "PBEsol single points in our DFT code, with a search for lower electronic states, 2 runs (239 to 240 atoms): 165 to 332 s each on 16 vCPUs (AMD EPYC).", "LDA relaxation of the unit cell in our DFT code, with starts or steps proposed by the learned potential PET-MAD, and its Berry phases (4 atoms): 17 s on 8 vCPUs (AMD EPYC).", "LDA single points in our DFT code, with a search for lower electronic states, 2 runs (239 to 240 atoms): 189 to 238 s each on 16 vCPUs (AMD EPYC).", "HSE06 relaxation of the unit cell in our DFT code, with starts or steps proposed by the learned potential PET-MAD (4 atoms): 19 s on 8 vCPUs (AMD EPYC).", "HSE06 single points in our DFT code, with a search for lower electronic states, 2 runs (239 to 240 atoms): 85 to 151 s each on one H200."]}